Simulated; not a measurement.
{"formula": "K3MnBr5", "space_group": "I4/mcm", "property": "magnetic ground state among collinear orders", "method": {"name": "r²SCAN+U+rVV10 (U = 1.7 eV on Mn)", "program": "dft", "known_error": "On oxides and halides with a U in our tests, it told rightly whether a magnet has a net moment or is an antiferromagnet in 158 of 184, missed measured ordered moments by 0.3 μB on average, and gave an order to 10 of 11 that really have none. Its competing phases and elements may have used any of our builds. Put on one zero, their energies agreed within 0.13 meV per atom in nine of ten, but about one magnetic run in fifty ended in another state."}, "notes": ["The moments are spins alone, and a site's is that within a sphere whose radius is about 0.4 of its atom's shortest bond.", "In our tests on five chlorides and bromides, the gap in r²SCAN with a U was up to 1.5 eV too narrow."], "caution": "Some of these results are doubtful; see the notes after them.", "values": {"magnetic_order": "antiferromagnetic", "kind_of_order_is_decided_in_this_method": true, "net_moment_μB_per_formula_unit": 0.0, "site_moments_μB": {"Mn": [4.39, -4.39]}, "list_of_orders": [{"order": "the ground state's order (spins opposed in all of the Mn–Mn pairs at 6.15 Å and all at 7.54 Å)", "energy_meV_per_magnetic_atom": -1.0}, {"order": "spins opposed in all of the Mn–Mn pairs at 6.15 Å and none at 7.54 Å", "energy_meV_per_magnetic_atom": -0.6}, {"order": "spins opposed in half of the Mn–Mn pairs at 6.15 Å and all at 7.54 Å", "energy_meV_per_magnetic_atom": -0.6}, {"order": "spins opposed in half of the Mn–Mn pairs at 6.15 Å and half at 7.54 Å", "energy_meV_per_magnetic_atom": -0.5}, {"order": "parallel spins", "energy_meV_per_magnetic_atom": 0}]}, "structure": {"cell": {"a": 8.697, "c": 15.09}, "sites": [["K", "4a", 0, 0, 0.25], ["K", "8h", 0.1541, 0.6541, 0], ["Mn", "4b", 0, 0.5, 0.25], ["Br", "4c", 0, 0, 0], ["Br", "16l", 0.1575, 0.6575, 0.3533]], "relaxed_in": "r²SCAN+U+rVV10 (U = 1.7 eV on Mn)", "starting_structure": "a calculated one from the Alexandria database"}, "ground_state": {"method": "r²SCAN+U+rVV10", "program": "dft", "energy_above_hull_meV_per_atom": 33}, "notes_on_the_results": {"notes": ["By their coarse meshes of k-points, the list's energies can be several meV off.", "Spins are opposed in all of the Mn–Mn pairs at 6.15 Å and in all at 7.54 Å. The spins form alternating (101) layers, 3.8 Å apart. With its spins parallel, the net moment is 5.00 μB per formula unit, which counts the spin outside the spheres too.", "This is the lowest state found from seven collinear starts. The list's distances and energies, per Mn, are from rougher runs with fewer k-points, on the structure relaxed from parallel spins. With the full k-points, and relaxed only where that promised a gain, this state lies 1.0 meV per Mn below parallel spins. Relaxing this order promised next to no gain, so its structure is the one to which the parallel start relaxed. The list leaves out further states, from −0.4 up."]}}